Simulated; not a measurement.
{"formula": "TlRe3S4Cl2", "space_group": "P-1", "property": "refractive index and optical absorption", "method": {"name": "r²SCAN+rVV10 by independent particles, moved to HSE06's gap, without excitons, local fields, phonons or spin–orbit coupling", "program": "dft", "known_error": "In our tests on 54 crystals with direct gaps over 1.2 eV, it missed the refractive index measured below the gap by 3% on average, while Abbe numbers were about a quarter too high, and absorption near the edge was often only half the measured."}, "notes": ["If p, d or f levels of Tl and Re form a band edge, spin–orbit coupling mixes them, which can brighten a weak or forbidden transition, though not one that parity forbids, and can shrink the spread between polarisations.", "The onsets share the error of HSE06's gap. We have no test on such crystals, and in our tests on other compounds of early transition metals HSE06 was usually wider than the measured gap, mostly an edge of absorption, by 0.4 to 1.0 eV.", "In our tests on five halides of Tl or Pb, HSE06's gap with the coupling was 0.4 to 1.0 eV narrower than the measured one.", "Coordinates of k are in the reciprocal axes of the conventional cell.", "The remaining notes are on the crystal's structure and ground state.", "The gap in r²SCAN+rVV10 is typically 20 to 30% too narrow, by our tests."], "caution": "Some of these results are doubtful; see the notes after them.", "values": {"refractive_index_at_long_wavelengths": 2.84, "electronic_permittivity": 8.07, "refractive_index_at_589_nm": 3.12, "refractive_index_at_589_nm_by_polarisation": {"at 33° from b": 3.04, "at 39° from c": 3.08, "at 19° from a": 3.24}, "birefringence_at_long_wavelengths": 0.138, "birefringence_at_589_nm": 0.206, "abbe_number": null, "onset_of_direct_absorption_at_1_per_μm_eV": 2.75, "onset_above_band_gap_eV": 0.27, "onset_of_direct_absorption_at_10_per_μm_eV": 2.98, "direct_absorption_at_589_nm_per_μm": 0, "efficiency_of_an_ideal_solar_cell_0.5_μm_thick_by_direct_absorption_percent": 8.0}, "structure": {"cell": {"a": 6.361, "b": 8.745, "c": 16.317, "alpha": 94.76, "beta": 92.77, "gamma": 96.38}, "sites": [["Tl", "2i", 0.0342, 0.4927, 0.3527], ["Tl", "2i", 0.4558, -0.0026, 0.1677], ["Re", "2i", 0.0384, 0.3101, 0.9489], ["Re", "2i", 0.0775, 0.5943, 0.9078], ["Re", "2i", 0.2245, 0.9234, 0.5047], ["Re", "2i", 0.2752, 0.5256, 0.0397], ["Re", "2i", 0.429, 0.1076, 0.4124], ["Re", "2i", 0.4602, 0.1648, 0.5734], ["S", "2i", 0.1467, 0.1962, 0.4903], ["S", "2i", 0.1515, 0.6127, 0.1698], ["S", "2i", 0.2127, 0.8745, 0.3573], ["S", "2i", 0.2211, 0.2646, 0.0753], ["S", "2i", 0.2692, 0.9807, 0.6514], ["S", "2i", 0.2935, 0.7851, -0.0008], ["S", "2i", 0.3433, 0.6756, 0.5188], ["S", "2i", 0.3573, 0.4313, 0.8974], ["Cl", "2i", 0.0783, 0.0651, 0.8786], ["Cl", "2i", 0.1876, 0.7154, 0.7881], ["Cl", "2i", 0.3257, 0.243, 0.2981], ["Cl", "2i", 0.4116, 0.3761, 0.671]], "relaxed_in": "r²SCAN+rVV10", "starting_structure": "a calculated one from the Materials Project"}, "ground_state": {"method": "r²SCAN+rVV10", "program": "dft", "energy_above_hull_meV_per_atom": 0, "magnetic_order": "none"}, "notes_on_the_results": {"notes": ["Every transition is moved up by 0.58 eV, which makes the least direct gap 2.61 eV, as in HSE06. The band gap in HSE06 is 2.47 eV, and without phonons nothing is absorbed between the two.", "The transition across r²SCAN+rVV10's least direct gap, at a point near k = (0, 0.33, −0.5), is forbidden or nearly so: its Kane energy 2|p|²/m is under 0.01 eV. The first transition at that point whose mean Kane energy is 1 eV or more lies 0.38 eV higher.", "Some polarisation reaches 1 per μm at 2.68 eV, and at 2.81 eV all of them do, a spread of 0.12 eV. The first polarisation lies at 9° from b and the last nearly perpendicular to the ab plane, 86° apart.", "Up to 10 eV, the mean ε₂, smoothed by 0.1 eV, has peaks of 14 at 4.0 eV and 9.6 at 6.2 eV.", "The mean index rises by 0.3101 from 656 to 486 nm, for an Abbe number of 6.8, which doesn't count, since the crystal absorbs at or near those wavelengths.", "Sunlight (AM1.5G) offers 6.5 mA/cm² above the band gap of 2.47 eV, of which a film 500 nm thick on a mirror, with no reflection at its front, absorbs 4.0 by direct transitions. With only the radiative loss of a perfect absorber with that gap, a film's efficiency would be 8.0%.", "Spin–orbit coupling, which is left out, narrows the least direct gap by 0.12 eV, and may move the onsets by as much."]}, "run_times": {"this_property": ["HSE06 single point with band energies (40 atoms, 8 k-points, bands at 5 k-points): 93 s on 32 vCPUs (Intel Xeon).", "r²SCAN+rVV10 single point with independent-particle optics (40 atoms, 24 k-points, 12-point k-mesh for the optics, 419 bands, k·p interpolation between the k-points): 69 s on 16 vCPUs (AMD EPYC).", "r²SCAN+rVV10 single point with independent-particle optics (40 atoms, 24 k-points, 1 k-point for the optics, 126 empty bands): 43 s on 16 vCPUs (AMD EPYC).", "Together these used 79 vCPU-minutes."]}}